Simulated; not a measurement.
{"formula": "Tl3AcOs2O9", "space_group": "P-3m1", "property": "plasma frequency and Fermi velocity", "method": {"name": "r²SCAN", "program": "The DFT code and BoltzTraP2 26.3.1", "known_error": "In our tests on 28 metals, its plasma frequencies missed the measured ones by 13% in the median and were mostly too high, most of all in the magnets Fe and FeSn, at 1.7 and 2.6 times the measured."}, "notes": ["BoltzTraP2 interpolated the bands from 357 irreducible k-points. The sums over the Fermi surface are at 300 K, without spin–orbit coupling, averaged over magnetic domains. The plasma frequency is Drude's, unscreened. All electrons are taken to have one mean free path λ, which isn't calculated. Correlations that make electrons heavier are left out.", "These are the figures of the magnetic order that is given, and can change much with that order.", "The remaining notes are on the crystal's structure and ground state.", "Without a U, r²SCAN can turn an insulating oxide or halide with moments into a metal.", "The magnetic orders were compared without spin–orbit coupling, which is strong on Os, and can change which is lowest.", "r²SCAN can give a metal moments that are too large, or that the real one lacks, and can choose the wrong order."], "caution": "The crystal's structure or ground state is in some doubt; see the notes after the results.", "structure": {"cell": {"a": 5.832, "c": 7.589}, "sites": [["Tl", "1a", 0, 0, 0], ["Tl", "2d", "1/3", "2/3", 0.3051], ["Ac", "1b", 0, 0, 0.5], ["Os", "2d", "1/3", "2/3", 0.8545], ["O", "3e", 0.5, 0, 0], ["O", "6i", 0.1826, 0.8174, 0.7155]], "relaxed_in": "r²SCAN", "starting_structure": "a calculated one from the Alexandria database"}, "values": {"plasma_frequency_eV": 1.53, "rms_fermi_velocity_1e5_m_per_s": 1.73, "resistivity_times_mean_free_path_1e-16_ohm_m2": 38.9, "lowest_plasma_frequency_eV": 0.97, "highest_plasma_frequency_eV": 1.75, "resistivity_times_mean_free_path_along_best_axis_1e-16_ohm_m2": 30.7, "resistivity_times_mean_free_path_along_worst_axis_1e-16_ohm_m2": 82.8}, "ground_state": {"method": "r²SCAN", "program": "dft", "energy_above_hull_meV_per_atom": 85, "magnetic_order": "antiferromagnetic"}, "notes_on_the_results": {"notes": ["The plasma frequency is 1.75 eV in the ab plane and 0.97 along c, with a root mean square of 1.53. On their own k-mesh, these sums have 0.45 states per eV and atom at the Fermi level.", "The resistivity times λ is 30.7 × 10⁻¹⁶ Ω m² in the ab plane and 82.8 along c, with a harmonic mean of 38.9.", "The remaining notes are on the crystal's structure and ground state.", "In its magnetic order, a distortion shifts atoms by up to 0.01 Å, which is averaged out in the structure that is given."]}, "run_times": {"this_property": ["r²SCAN single point with band energies, 5 runs (30 atoms, 200 k-points, spin-polarised): from 1.9 min (bands at 52 k-points) to 2.9 min (bands at 357 k-points) on 16 vCPUs (AMD EPYC), summing to 12 min.", "BoltzTraP2, band interpolation and Boltzmann transport, 3 runs (30 atoms, 16 bands): from 3 s (52 irreducible k-points) to 5 s (357 irreducible k-points) on 4 vCPUs (AMD EPYC), summing to 11 s.", "Together these used 3.3 vCPU-hours."]}}